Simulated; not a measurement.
{"material": "K(110) on Ti₂N(110) (anti-rutile structure)", "family": "metal films on conducting carbides and nitrides", "design": {"metal": "K(110)", "substrate": "Ti2N(110)"}, "interface": "K(110) on Ti₂N(110) (anti-rutile structure)", "metal_structure": "bcc", "model": "A clean film on a clean face, at 0 K. It is strained to a common cell with at least six of its atoms to a layer, and never to a smaller one or a multiple of that, even where the two lattices match, so it usually meets the face at many different sites. The work of adhesion is the work to part them, or twice the metal's surface energy if that is less. The contact angle follows from it by the Young–Dupré equation.", "method": "r²SCAN+rVV10 with PAW at 450 eV, in the DFT code. The learned potential PET-MAD searched for the face's reconstruction and the film's placing, and DFT relaxed the lowest that it found, with the ceramic's lower half held and the film's outer layers rigid. There is no dipole correction. Each material's crystal and surface energy, and an insulator's band edges, were calculated once beforehand, and aren't among this design's timed runs.", "check_against_measurements": {"summary": "The work of adhesion was compared with published wetting, mostly read at second hand (Samsonov 1980, Xiao 1996, Nicholas 1998, Frage 2002, and others). Nearly all is of liquid drops, whose works were divided by 0.78, the median ratio of the liquids' measured tensions to the calculated surface energies. Only six pairs on these crystals were scored, too few for a verdict. Changes between Ag, Cu, Co and Ni on TiN were 0.89 J/m² off, against 1.68 for predicting none. The one change of substrate was 2.7 J/m² off, against a single doubtful angle for Co on ZrN, so the least change is supported only for a change of metal. On TiN and TiC, Ag, Cu, Co and Sn came out 0.5 to 1.2 J/m² too high. Pairs that reacted in the laboratory or were disputed were left out, though some are allowed here, such as Co on TiC. The angle was not scored, and the height is unchecked. Those six are all on the rock salt structure. Two that were found later, Cu on Mo₂C and Ag on Ti₂SnC, were missed by 0.1 and 0.2 J/m². The second was calculated to wet fully, so its value is just twice silver's surface energy. The other structures are unchecked, as are films of Sb, Bi and compounds.", "properties": {"work of adhesion": {"bar": "missed, with an error in a change of 1.30 J/m² where at most 0.45 was allowed, on 4 independent changes where 8 were needed", "least_change_taken_as_resolved": "1.5 J/m²"}}}, "warnings": ["To fit the cell, the film is strained by over 7% in one direction, far more than a thick film would hold. The work to part is that strained film's, while the metal's surface energy, which sets the contact angle and caps the work of adhesion, is the unstrained one."], "caution": "Some of these results are doubtful; see the notes after them.", "work_of_adhesion_J_per_m2": 0.26, "work_to_part_J_per_m2": 0.98, "work_to_part_before_sides_relax_J_per_m2": 1.11, "work_to_part_by_PET_MAD_J_per_m2": 0.75, "given_back_as_sides_relax_J_per_m2": {"film": 0.11, "ceramic": 0.02}, "contact_angle_degrees": 0, "metal_surface_energy_J_per_m2": 0.13, "ceramic_surface_energy_mean_of_both_faces_J_per_m2": 2.87, "first_layer_above_highest_ceramic_atom_angstrom": 2.3, "first_layer_to_nearest_ceramic_atom": {"K–Ti": {"least_angstrom": 3.42, "mean_angstrom": 3.54, "film_atoms": 6, "film_atoms_near_the_least": 5, "near_means_within_angstrom": 0.35}, "K–N": {"least_angstrom": 2.99, "mean_angstrom": 3.67, "film_atoms": 6, "film_atoms_near_the_least": 4, "near_means_within_angstrom": 0.35}}, "in_the_top_angstrom_of_a_cell_of_the_bare_face": "1 Ti", "area_angstrom2": 126.1, "film_principal_strains": [0.0727, -0.0138], "angle_as_laid_between_film_shortest_in_plane_bond_and_face_shortest_repeat_degrees": 0.0, "k_mesh": [3, 2, 1], "crystals": ["Ti₂N is indexed in P42/mnm, with a = 4.925 Å, c = 3.019 Å, as DFT relaxed it. It started from the Crystallography Open Database's entry 1100031, which PET-MAD relaxed first."], "structure_relaxed_by_PET_MAD": {"cell_angstrom": [[0.0, 9.056, 0.0], [-13.93, 0.0, 0.0], [0.0, 0.0, 34.659]], "elements": ["Ti", "Ti", "Ti", "Ti", "Ti", "Ti", "N", "N", "N", "N", "N", "N", "Ti", "Ti", "Ti", "Ti", "Ti", "Ti", "Ti", "Ti", "Ti", "Ti", "Ti", "Ti", "N", "N", "N", "N", "N", "N", "Ti", "Ti", "Ti", "Ti", "Ti", "Ti", "Ti", "Ti", "Ti", "Ti", "Ti", "Ti", "Ti", "Ti", "Ti", "Ti", "Ti", "Ti", "Ti", "Ti", "Ti", "Ti", "Ti", "Ti", "N", "N", "N", "N", "N", "N", "N", "N", "N", "N", "N", "N", "Ti", "Ti", "Ti", "Ti", "Ti", "Ti", "Ti", "Ti", "Ti", "Ti", "Ti", "Ti", "N", "N", "N", "N", "N", "N", "Ti", "Ti", "Ti", "Ti", "Ti", "Ti", "Ti", "Ti", "Ti", "Ti", "Ti", "Ti", "N", "N", "N", "N", "N", "N", "Ti", "Ti", "Ti", "Ti", "Ti", "Ti", "K", "K", "K", "K", "K", "K", "K", "K", "K", "K", "K", "K", "K", "K", "K", "K", "K", "K", "K", "K", "K", "K", "K", "K"], "positions_angstrom": [[-3.482, 9.053, 5.5], [-10.447, 9.053, 5.5], [-3.482, 3.016, 5.5], [-10.447, 3.016, 5.5], [-3.482, 6.035, 5.5], [-10.447, 6.035, 5.5], [-3.484, 1.507, 6.791], [-10.449, 1.507, 6.791], [-3.484, 4.526, 6.791], [-10.449, 4.526, 6.791], [-3.484, 7.544, 6.791], [-10.449, 7.544, 6.791], [-5.59, 1.507, 6.793], [-12.555, 1.507, 6.793], [-5.59, 4.526, 6.793], [-12.555, 4.526, 6.793], [-5.59, 7.544, 6.793], [-12.555, 7.544, 6.793], [-1.378, 1.508, 6.791], [-8.343, 1.508, 6.791], [-1.378, 4.526, 6.791], [-8.343, 4.526, 6.791], [-1.378, 7.545, 6.791], [-8.343, 7.545, 6.791], [-0.001, 9.054, 6.722], [-6.966, 9.054, 6.722], [-0.001, 3.017, 6.722], [-6.966, 3.017, 6.722], [-0.001, 6.035, 6.722], [-6.966, 6.035, 6.722], [-3.483, 9.054, 8.202], [-10.448, 9.054, 8.202], [-3.483, 3.017, 8.202], [-10.448, 3.017, 8.202], [-3.483, 6.036, 8.202], [-10.448, 6.036, 8.202], [-0.001, 9.055, 8.864], [-6.966, 9.055, 8.864], [-0.001, 3.018, 8.864], [-6.966, 3.018, 8.864], [-0.001, 6.037, 8.864], [-6.966, 6.037, 8.864], [-2.067, 1.509, 10.272], [-9.032, 1.509, 10.272], [-2.067, 4.528, 10.272], [-9.032, 4.528, 10.272], [-2.067, 7.546, 10.272], [-9.032, 7.546, 10.272], [-4.898, 1.509, 10.272], [-11.863, 1.509, 10.272], [-4.898, 4.528, 10.272], [-11.863, 4.528, 10.272], [-4.898, 7.546, 10.272], [-11.863, 7.546, 10.272], [0.0, 1.509, 10.272], [-6.965, 1.509, 10.272], [0.0, 4.528, 10.272], [-6.965, 4.528, 10.272], [0.0, 7.546, 10.272], [-6.965, 7.546, 10.272], [-3.482, 0.0, 10.272], [-10.447, 0.0, 10.272], [-3.482, 3.019, 10.272], [-10.447, 3.019, 10.272], [-3.482, 6.037, 10.272], [-10.447, 6.037, 10.272], [0.002, 9.057, 11.682], [-6.963, 9.057, 11.682], [0.002, 3.018, 11.684], [-6.962, 3.018, 11.684], [0.001, 6.037, 11.671], [-6.963, 6.037, 11.672], [-3.482, 9.06, 12.356], [-10.446, 9.061, 12.352], [-3.481, 3.011, 12.358], [-10.447, 3.01, 12.354], [-3.482, 6.035, 12.347], [-10.447, 6.034, 12.342], [-3.484, 1.508, 13.835], [-10.449, 1.508, 13.83], [-3.484, 4.529, 13.812], [-10.45, 4.528, 13.804], [-3.485, 7.544, 13.809], [-10.449, 7.545, 13.799], [-5.585, 1.508, 13.73], [-12.55, 1.507, 13.728], [-5.577, 4.531, 13.68], [-12.543, 4.531, 13.681], [-5.577, 7.542, 13.675], [-12.542, 7.542, 13.674], [-1.382, 1.508, 13.729], [-8.346, 1.509, 13.727], [-1.389, 4.531, 13.679], [-8.353, 4.53, 13.677], [-1.39, 7.542, 13.675], [-8.354, 7.542, 13.673], [-0.001, 9.048, 13.825], [-6.966, 9.049, 13.827], [-0.0, 3.022, 13.829], [-6.965, 3.023, 13.828], [-0.001, 6.037, 13.814], [-6.965, 6.036, 13.815], [-3.487, 9.041, 15.134], [-10.452, 9.037, 15.126], [-3.487, 3.03, 15.14], [-10.45, 3.032, 15.131], [-3.487, 6.037, 15.119], [-10.45, 6.038, 15.105], [-13.966, 8.2, 16.711], [-13.976, 12.804, 16.726], [-20.886, 12.828, 16.726], [-24.394, 10.496, 18.696], [-20.885, 8.219, 16.711], [-24.389, 14.997, 18.724], [-13.417, 7.946, 21.576], [-13.421, 12.474, 21.583], [-17.431, 10.491, 18.855], [-21.485, 8.394, 21.592], [-17.42, 14.993, 18.884], [-21.481, 12.943, 21.612], [-15.119, 8.882, 25.41], [-15.119, 13.41, 25.41], [-19.762, 11.901, 25.41], [-24.406, 10.392, 25.41], [-19.762, 7.373, 25.41], [-24.406, 14.92, 25.41], [-12.797, 7.373, 29.159], [-12.797, 11.901, 29.159], [-17.441, 10.392, 29.159], [-22.084, 8.883, 29.159], [-17.441, 14.92, 29.159], [-22.084, 13.41, 29.159]]}, "structure_relaxed_by_DFT": {"cell_angstrom": [[0.0, 9.056, 0.0], [-13.93, 0.0, 0.0], [0.0, 0.0, 34.659]], "elements": ["Ti", "Ti", "Ti", "Ti", "Ti", "Ti", "N", "N", "N", "N", "N", "N", "Ti", "Ti", "Ti", "Ti", "Ti", "Ti", "Ti", "Ti", "Ti", "Ti", "Ti", "Ti", "N", "N", "N", "N", "N", "N", "Ti", "Ti", "Ti", "Ti", "Ti", "Ti", "Ti", "Ti", "Ti", "Ti", "Ti", "Ti", "Ti", "Ti", "Ti", "Ti", "Ti", "Ti", "Ti", "Ti", "Ti", "Ti", "Ti", "Ti", "N", "N", "N", "N", "N", "N", "N", "N", "N", "N", "N", "N", "Ti", "Ti", "Ti", "Ti", "Ti", "Ti", "Ti", "Ti", "Ti", "Ti", "Ti", "Ti", "N", "N", "N", "N", "N", "N", "Ti", "Ti", "Ti", "Ti", "Ti", "Ti", "Ti", "Ti", "Ti", "Ti", "Ti", "Ti", "N", "N", "N", "N", "N", "N", "Ti", "Ti", "Ti", "Ti", "Ti", "Ti", "K", "K", "K", "K", "K", "K", "K", "K", "K", "K", "K", "K", "K", "K", "K", "K", "K", "K", "K", "K", "K", "K", "K", "K"], "positions_angstrom": [[-3.482, 9.053, 5.5], [-10.447, 9.053, 5.5], [-3.482, 3.016, 5.5], [-10.447, 3.016, 5.5], [-3.482, 6.035, 5.5], [-10.447, 6.035, 5.5], [-3.484, 1.507, 6.791], [-10.449, 1.507, 6.791], [-3.484, 4.526, 6.791], [-10.449, 4.526, 6.791], [-3.484, 7.544, 6.791], [-10.449, 7.544, 6.791], [-5.59, 1.507, 6.793], [-12.555, 1.507, 6.793], [-5.59, 4.526, 6.793], [-12.555, 4.526, 6.793], [-5.59, 7.544, 6.793], [-12.555, 7.544, 6.793], [-1.378, 1.508, 6.791], [-8.343, 1.508, 6.791], [-1.378, 4.526, 6.791], [-8.343, 4.526, 6.791], [-1.378, 7.545, 6.791], [-8.343, 7.545, 6.791], [-0.001, 9.054, 6.722], [-6.966, 9.054, 6.722], [-0.001, 3.017, 6.722], [-6.966, 3.017, 6.722], [-0.001, 6.035, 6.722], [-6.966, 6.035, 6.722], [-3.483, 9.054, 8.202], [-10.448, 9.054, 8.202], [-3.483, 3.017, 8.202], [-10.448, 3.017, 8.202], [-3.483, 6.036, 8.202], [-10.448, 6.036, 8.202], [-0.001, 9.055, 8.864], [-6.966, 9.055, 8.864], [-0.001, 3.018, 8.864], [-6.966, 3.018, 8.864], [-0.001, 6.037, 8.864], [-6.966, 6.037, 8.864], [-2.067, 1.509, 10.272], [-9.032, 1.509, 10.272], [-2.067, 4.528, 10.272], [-9.032, 4.528, 10.272], [-2.067, 7.546, 10.272], [-9.032, 7.546, 10.272], [-4.898, 1.509, 10.272], [-11.863, 1.509, 10.272], [-4.898, 4.528, 10.272], [-11.863, 4.528, 10.272], [-4.898, 7.546, 10.272], [-11.863, 7.546, 10.272], [0.0, 1.509, 10.272], [-6.965, 1.509, 10.272], [0.0, 4.528, 10.272], [-6.965, 4.528, 10.272], [0.0, 7.546, 10.272], [-6.965, 7.546, 10.272], [-3.482, 0.0, 10.272], [-10.447, 0.0, 10.272], [-3.482, 3.019, 10.272], [-10.447, 3.019, 10.272], [-3.482, 6.037, 10.272], [-10.447, 6.037, 10.272], [-0.0, 9.057, 11.684], [-6.965, 9.057, 11.685], [-0.0, 3.017, 11.686], [-6.965, 3.017, 11.686], [-0.001, 6.037, 11.673], [-6.965, 6.037, 11.673], [-3.484, 9.06, 12.35], [-10.448, 9.06, 12.346], [-3.484, 3.014, 12.351], [-10.448, 3.013, 12.347], [-3.484, 6.036, 12.344], [-10.448, 6.035, 12.338], [-3.484, 1.51, 13.779], [-10.449, 1.508, 13.772], [-3.484, 4.524, 13.768], [-10.449, 4.522, 13.757], [-3.484, 7.55, 13.764], [-10.449, 7.549, 13.754], [-5.59, 1.508, 13.75], [-12.554, 1.507, 13.749], [-5.585, 4.535, 13.706], [-12.55, 4.535, 13.704], [-5.584, 7.539, 13.7], [-12.549, 7.539, 13.698], [-1.378, 1.508, 13.749], [-8.343, 1.508, 13.749], [-1.383, 4.535, 13.706], [-8.347, 4.534, 13.706], [-1.384, 7.539, 13.699], [-8.348, 7.539, 13.699], [-0.002, 9.048, 13.843], [-6.966, 9.048, 13.844], [-0.001, 3.024, 13.846], [-6.966, 3.024, 13.847], [-0.002, 6.038, 13.82], [-6.966, 6.038, 13.821], [-3.484, 9.05, 15.088], [-10.449, 9.045, 15.077], [-3.483, 3.024, 15.092], [-10.448, 3.024, 15.081], [-3.483, 6.04, 15.07], [-10.452, 6.038, 15.052], [-13.964, 8.263, 16.762], [-13.942, 12.709, 16.775], [-20.869, 12.688, 16.778], [-24.392, 10.476, 18.651], [-20.87, 8.266, 16.763], [-24.383, 14.998, 18.65], [-13.308, 7.886, 21.577], [-13.311, 12.416, 21.581], [-17.424, 10.483, 18.89], [-21.577, 8.47, 21.593], [-17.422, 14.989, 18.917], [-21.576, 13.0, 21.599], [-15.12, 8.883, 25.377], [-15.12, 13.411, 25.377], [-19.763, 11.901, 25.377], [-24.407, 10.392, 25.377], [-19.763, 7.374, 25.377], [-24.407, 14.92, 25.377], [-12.798, 7.374, 29.126], [-12.798, 11.901, 29.126], [-17.442, 10.392, 29.126], [-22.085, 8.883, 29.126], [-17.442, 14.92, 29.126], [-22.085, 13.411, 29.126]]}, "work_of_adhesion_is_capped": "The calculated work to part is larger than the metal's own work of cohesion, so the work of adhesion is the latter. The work to part is the interface's, and a margin of under about 0.1 J/m² doesn't settle which would break first.", "notes_on_the_results": {"known_limit": "The work to part is the strained film's, while the metal's surface energy is the unstrained one. The contact angle, the cap on the work of adhesion and any interface energy therefore mix the two, and may be biased where the strain changes the film's area by over 5%, as it does in this cell. The size of that bias wasn't calculated. ", "warnings": ["The first layer's atoms have moved sideways against one another by 1.1 Å in rms, so that layer has turned or rearranged under the rest of the film, and the results are for that structure. In PET-MAD this placing takes 0.75 J/m² to part, against a median of 0.74 for all 16.", "In every placing that PET-MAD tried, some atom left its layer, so this interface is not abrupt."]}, "run_times": ["search of a film's placings with PET-MAD (132 atoms): 119 s on 16 vCPUs (AMD EPYC).", "r²SCAN+rVV10 relaxation of a slab, 5 runs (24 to 132 atoms): 26 to 363 s each on 16 vCPUs (AMD EPYC, Intel Xeon)."]}